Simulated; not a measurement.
{"material": "amorphous HfSiO₄", "defect": "Bi in place of Hf", "method": "These results are calculated by density functional theory, in the hybrid HSE06 unless a key names another functional. The film is modelled by 6 periodic cells, with no surface, which were chosen from 8 for a low energy, a wide gap and few dangling bonds. First the learned potential PET-MAD-S 1.6 quenched them from the melt at about 70 K/ps, with springs to keep hot anions from pairing. r²SCAN then aged each by keeping whichever of over 100 local disturbances lowered it, and r²SCAN+rVV10 relaxed it to zero stress. Plain r²SCAN then relaxed its atoms once more. Each site is a random Hf atom of a cell. The film only relaxes about the defect, and isn't melted or annealed with it, so an impurity that was there during growth may be bonded otherwise. Our plane-wave PAW DFT code relaxed each charge at fixed volume and spin, first in r²SCAN (500 eV) from distorted starts and from the neighbouring charges' structures, and then in HSE06 (450 eV) from the best of those, at Γ. Spin–orbit coupling and zero-point motion are left out. Charged cells have Kumagai and Oba's correction, and vertical levels that of Gake et al., both in our own code, with the film's dielectric constants from perturbation theory in r²SCAN, at Γ in one to three of its cells.", "known_error": "In our tests, mostly on vacancies, H and main-group guests in oxides and nitrides, a site's thermodynamic level in HSE06 moved by 0.05 eV in VASP at the same structures (root mean square), by 0.2 in a cell four times as large, and by 0.2 with 60% more starts, which moved a mean of six sites by 0.1. Most hardly moved, and a few by 1 eV or more. Those starts moved HSE06's vertical levels by 0.4 eV, and formation energies in both HSE06 and r²SCAN by 0.2, apart from two sites in Si₃N₄. Where we compared them, HSE06's gaps of such cells lay from about 1.5 eV under measured ones (SiO₂ and AlN) to about 1 over (Nb₂O₅), so whether a level near an edge is in a real film's gap isn't settled.", "check_against_measurements": "In HSE06, eleven vertical levels in amorphous oxides were 0.9 eV from measured absorption, photoemission and detrapping energies (root mean square), which misses our bar of 0.6, though an absorption also has the attraction that these leave out. The error in a change was 1.2 eV, against 2.1 for predicting none. HSE06's thermodynamic levels in two silicate glasses failed against redox potentials in melts: under 80% of pairs were in order, and changes were worse than predicting none. A melt compensates each charge and these cells don't, and the errors follow the defect's charge, by about 1 eV for each unit.", "definitions": "A level is the Fermi level at which two relaxed charges are equal in energy, whatever barrier lies between them. A vertical level keeps the atoms of its first charge, and has no attraction between electron and hole. Each method's edges are its own highest filled and lowest empty levels of the same cell with nothing added. They can be tail states, and they and the film's own traps can lie on the miscoordinated atoms that a fast quench leaves. U is the level at which a charge gains an electron less that at which it loses one. It is given only at sites where every carrier is on or beside the defect, and the spin on the Bi changes in both steps with no bond between anions made or broken, so its mean needn't be the difference of the mean levels. A carrier counts as spread if under about half of it lies in a sphere of 15 atoms' volume. So small a cell can't hold a shallow, hydrogen-like state. A state with no unpaired electron is spin-restricted. Each method has its own state of each charge, which is the lowest that it found, except that one with a spread carrier has to be 0.7 eV lower to count, and one with a carrier trapped elsewhere 0.5 eV. Charges that weren't tried can be lower, as the film itself can trap further carriers. A bond is any contact within 0.45 Å of the covalent radii's sum that no third atom bridges at over 80°. Formation energies have the Fermi level at the method's own valence edge, and exchange atoms with rhombohedral Bi and hcp Hf. They leave out what the glass itself gained, where undoing the defect shows a gain. If the Bi held all the change, its formal valence would be the charge plus 4.", "charges_tried": ["+1", "0", "−1", "−2"], "sites": 6, "levels": [{"charges": "+1/0", "above_valence_edge_in_hse06_ev": {"mean": 1.59, "standard_deviation": 0.41, "sites": 6}, "below_conduction_edge_in_hse06_ev": {"mean": 4.35, "standard_deviation": 0.37, "sites": 6}, "above_valence_edge_by_site_in_hse06_ev": [1.89, 1.89, 2.06, 1.27, 1.05, 1.39], "above_valence_edge_where_all_carriers_are_on_or_beside_the_defect_in_hse06_ev": {"mean": 1.63, "standard_deviation": 0.44, "sites": 5}, "above_valence_edge_in_r2scan_ev": {"mean": 0.64, "standard_deviation": 0.38, "sites": 6}, "notes_on_hse06": ["At 3 of the 6 sites the spin changes on the atoms beside the Bi, and hardly on the Bi itself.", "At 1 of the 6 sites a carrier lies mainly on the film's atoms beyond the defect's first neighbours at charge 0, in a trap that the film has anyway or that the defect made."]}, {"charges": "0/−1", "above_valence_edge_in_hse06_ev": {"mean": 1.19, "standard_deviation": 0.06, "sites": 6}, "below_conduction_edge_in_hse06_ev": {"mean": 4.75, "standard_deviation": 0.13, "sites": 6}, "above_valence_edge_by_site_in_hse06_ev": [1.26, 1.19, 1.1, 1.23, 1.14, 1.24], "above_valence_edge_where_all_carriers_are_on_or_beside_the_defect_in_hse06_ev": {"mean": 1.18, "standard_deviation": 0.06, "sites": 5}, "above_valence_edge_in_r2scan_ev": {"mean": 0.51, "standard_deviation": 0.09, "sites": 6}, "notes_on_hse06": ["At 3 of the 6 sites the spin changes on the atoms beside the Bi, and hardly on the Bi itself.", "At 1 of the 6 sites a carrier lies mainly on the film's atoms beyond the defect's first neighbours at charge 0, in a trap that the film has anyway or that the defect made."]}, {"charges": "−1/−2", "above_valence_edge_in_hse06_ev": {"mean": 5.17, "standard_deviation": 0.43, "sites": 6}, "below_conduction_edge_in_hse06_ev": {"mean": 0.77, "standard_deviation": 0.42, "sites": 6}, "above_valence_edge_by_site_in_hse06_ev": [5.65, 4.89, 5.76, 4.99, 4.72, 4.99], "above_valence_edge_in_r2scan_ev": {"mean": 4.34, "standard_deviation": 0.41, "sites": 6}}, {"charges": "+1/−1", "above_valence_edge_in_hse06_ev": {"mean": 1.39, "standard_deviation": 0.2, "sites": 6}, "below_conduction_edge_in_hse06_ev": {"mean": 4.55, "standard_deviation": 0.18, "sites": 6}, "above_valence_edge_by_site_in_hse06_ev": [1.57, 1.54, 1.58, 1.25, 1.09, 1.32], "above_valence_edge_in_r2scan_ev": {"mean": 0.57, "standard_deviation": 0.17, "sites": 6}}], "vertical_levels": [{"from_charge": "+1", "to_charge": "0", "above_valence_edge_in_hse06_ev": {"mean": 4.12, "standard_deviation": 1.57, "sites": 5}, "below_conduction_edge_in_hse06_ev": {"mean": 1.8, "standard_deviation": 1.61, "sites": 5}, "above_valence_edge_by_site_in_hse06_ev": [5.91, null, 3.65, 2.83, 2.56, 5.65], "notes_on_hse06": ["At 1 of the 6 sites it lies within the conduction band.", "At 1 of the 6 sites there is no value, as a carrier lay away from the defect, the orbital nearest the gap wasn't the defect's, the changed state wasn't found on it, or a calculation failed. The mean leaves such sites out."]}, {"from_charge": "0", "to_charge": "+1", "above_valence_edge_in_hse06_ev": {"mean": 0.13, "standard_deviation": 0.64, "sites": 2}, "below_conduction_edge_in_hse06_ev": {"mean": 5.85, "standard_deviation": 0.56, "sites": 2}, "above_valence_edge_by_site_in_hse06_ev": [null, null, 0.59, null, -0.32, null], "notes_on_hse06": ["At 4 of the 6 sites there is no value, as a carrier lay away from the defect, the orbital nearest the gap wasn't the defect's, the changed state wasn't found on it, or a calculation failed. The mean leaves such sites out.", "At 1 of the 6 sites it lies within the valence band."]}, {"from_charge": "0", "to_charge": "−1", "above_valence_edge_in_hse06_ev": {"mean": 2.96, "standard_deviation": 0.47, "sites": 5}, "below_conduction_edge_in_hse06_ev": {"mean": 3.0, "standard_deviation": 0.44, "sites": 5}, "above_valence_edge_by_site_in_hse06_ev": [3.0, 3.02, 3.48, 3.12, 2.19, null], "notes_on_hse06": ["At 1 of the 6 sites there is no value, as a carrier lay away from the defect, the orbital nearest the gap wasn't the defect's, the changed state wasn't found on it, or a calculation failed. The mean leaves such sites out."]}, {"from_charge": "−1", "to_charge": "0", "above_valence_edge_in_hse06_ev": {"mean": 0.13, "standard_deviation": 0.05, "sites": 4}, "below_conduction_edge_in_hse06_ev": {"mean": 5.81, "standard_deviation": 0.03, "sites": 4}, "above_valence_edge_by_site_in_hse06_ev": [0.09, 0.19, null, 0.08, 0.15, null], "notes_on_hse06": ["At 2 of the 6 sites there is no value, as a carrier lay away from the defect, the orbital nearest the gap wasn't the defect's, the changed state wasn't found on it, or a calculation failed. The mean leaves such sites out."]}, {"from_charge": "−2", "to_charge": "−1", "above_valence_edge_in_hse06_ev": {"mean": 3.41, "standard_deviation": 0.44, "sites": 6}, "below_conduction_edge_in_hse06_ev": {"mean": 2.53, "standard_deviation": 0.4, "sites": 6}, "above_valence_edge_by_site_in_hse06_ev": [3.25, 3.42, 4.11, 3.63, 2.78, 3.25]}], "u_by_charge_in_hse06_ev": {"0": {"mean": -0.44, "standard_deviation": 0.74, "sites": 2}, "−1": {"mean": 4.12, "standard_deviation": 0.76, "sites": 2}}, "states_in_hse06": [{"charge": "+1", "sites_where_it_is_the_lowest_of_the_charges_tried_somewhere_in_the_gap": 6, "sites_by_unpaired_electrons": {"0": 6}, "sites_with_a_new_bond_between_anions": {"O–O": 3}, "bonds_of_the_added_Bi": {"O": {"mean_number": 5.7, "mean_length_angstrom": 2.24}}, "formation_energy_in_r2scan_ev": {"mean": 7.79, "standard_deviation": 0.31, "sites": 6}}, {"charge": "0", "sites_by_where_its_carriers_lie": {"on or beside the defect": 5, "some trapped elsewhere in the film": 1}, "sites_where_it_is_the_lowest_of_the_charges_tried_somewhere_in_the_gap": 1, "sites_by_unpaired_electrons": {"1": 6}, "sites_by_element_with_most_spin": {"O": 6}, "the_guests_spin_and_bonds_are_of": "the 5 of these sites with no carrier elsewhere", "spin_on_the_added_Bi_where_the_state_has_unpaired_electrons": {"mean": 0.07, "standard_deviation": 0.1, "sites": 5}, "bonds_of_the_added_Bi": {"O": {"mean_number": 5.2, "mean_length_angstrom": 2.29}}, "formation_energy_in_r2scan_ev": {"mean": 8.43, "standard_deviation": 0.28, "sites": 6}}, {"charge": "−1", "sites_by_where_its_carriers_lie": {"on or beside the defect": 6}, "sites_where_it_is_the_lowest_of_the_charges_tried_somewhere_in_the_gap": 6, "sites_by_unpaired_electrons": {"0": 6}, "bonds_of_the_added_Bi": {"O": {"mean_number": 4.5, "mean_length_angstrom": 2.29}}, "formation_energy_in_r2scan_ev": {"mean": 8.94, "standard_deviation": 0.28, "sites": 6}}, {"charge": "−2", "sites_by_where_its_carriers_lie": {"on or beside the defect": 6}, "sites_where_it_is_the_lowest_of_the_charges_tried_somewhere_in_the_gap": 6, "sites_by_unpaired_electrons": {"1": 6}, "sites_by_element_with_most_spin": {"Bi": 6}, "spin_on_the_added_Bi_where_the_state_has_unpaired_electrons": {"mean": 0.6, "standard_deviation": 0.05, "sites": 6}, "bonds_of_the_added_Bi": {"O": {"mean_number": 3.2, "mean_length_angstrom": 2.28}}, "formation_energy_in_r2scan_ev": {"mean": 13.28, "standard_deviation": 0.65, "sites": 6}}], "film": {"cells": 6, "atoms_in_a_cell": {"Hf": 18, "O": 72, "Si": 18}, "atoms_of_all_its_cells_by_number_of_bonds_in_r2scan": {"Hf": {"5": 20, "6": 59, "7": 25, "8": 4}, "O": {"2": 219, "3": 196, "4": 17}, "Si": {"4": 107, "5": 1}}, "density_in_r2scan_rvv10_g_per_cm3": 5.42, "static_dielectric_constant_in_r2scan": 9.19, "electronic_dielectric_constant_in_r2scan": 3.09, "gap_in_hse06_ev": 5.94, "gap_in_r2scan_ev": 4.77, "cells_found_to_trap_one_hole_stably_with_nothing_added_in_hse06": "6 of 6", "level_of_that_hole_above_valence_edge_in_hse06_ev": {"mean": 0.82, "standard_deviation": 0.19, "sites": 6}, "cells_found_to_trap_one_electron_stably_with_nothing_added_in_hse06": "6 of 6", "level_of_that_electron_above_valence_edge_in_hse06_ev": {"mean": 5.36, "standard_deviation": 0.13, "sites": 6}}, "run_times": ["a batch of r²SCAN relaxations in our DFT code, 151 runs (108 atoms): 13 to 1,433 s each on 16 vCPUs (AMD EPYC).", "a batch of HSE06 relaxations in our DFT code, 38 runs (108 atoms): 51 to 758 s each on 16 vCPUs (AMD EPYC).", "a batch of HSE06 single points in our DFT code, 6 runs (108 atoms): 171 to 518 s each on 16 vCPUs (AMD EPYC)."]}